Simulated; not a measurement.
{"formula": "Bi3TaO7", "space_group": "C222_1", "property": "Seebeck coefficient against doping and temperature", "of": {"carriers": "holes"}, "method": {"name": "Boltzmann equation at a constant relaxation time, on HSE06's bands with spin–orbit coupling, as our own script fitted them to its levels and r²SCAN's", "program": "The DFT code and BoltzTraP2 26.3.1", "known_error": "In our only tests with gaps over 1 eV in r²SCAN, on three oxides and TiCoSb, whose gaps reach 2.2 eV, it fell short of all 14 measured coefficients, typically by a third."}, "notes": ["BoltzTraP2 interpolated the bands from 195 k-points that symmetry leaves distinct, and misses further points near the edges by about 1 meV.", "Each mass is that of one parabolic band with as many holes and the same conductivity or Seebeck coefficient.", "The values without an axis are for grains of all orientations side by side.", "While one sign of carrier conducts, the coefficient depends on how the relaxation time changes with energy, and not on its length. The second set of values has scattering in proportion to the density of states, which in doped crystals missed measurements by more, nearly always falling short, and sometimes had the wrong sign.", "Doping only moves the Fermi level in the static crystal's bands, which is crude at 10²¹ per cm³. Phonon drag and polarons are left out, and whether the crystal can be so doped or so heated isn't calculated.", "The remaining notes are on the crystal's structure and ground state.", "With spin–orbit coupling a gap in r²SCAN is usually too narrow, so it needn't be nearer the real one than the gap without."], "caution": "Some of these results are doubtful; see the notes after them.", "values": {"net_doping_per_cm3": [1e+18, 1e+19, 1e+20, 1e+21], "seebeck_coefficient_microvolt_per_K": {"300 K": [683, 485, 292, 118], "600 K": [758, 560, 362, 167], "900 K": [790, 592, 394, 195]}, "seebeck_coefficient_with_scattering_by_density_of_states_microvolt_per_K": {"300 K": [580, 382, 195, 66], "600 K": [700, 502, 307, 129], "900 K": [757, 559, 361, 172]}, "seebeck_coefficient_by_axis_microvolt_per_K": {"a": {"300 K": [684, 486, 292, 111], "600 K": [753, 554, 356, 160], "900 K": [786, 588, 390, 192]}, "b": {"300 K": [684, 487, 295, 122], "600 K": [760, 562, 364, 168], "900 K": [790, 591, 393, 194]}, "c": {"300 K": [678, 480, 289, 129], "600 K": [768, 569, 372, 179], "900 K": [801, 603, 404, 206]}}, "conductivity_over_relaxation_time_1e18_per_ohm_m_s": {"300 K": [0.013, 0.13, 1.2, 9.7], "600 K": [0.0082, 0.082, 0.81, 7.1], "900 K": [0.0061, 0.061, 0.6, 5.4]}, "conductivity_over_relaxation_time_by_axis_1e18_per_ohm_m_s": {"a": {"300 K": [0.017, 0.17, 1.7, 13], "600 K": [0.011, 0.11, 1.1, 9.2], "900 K": [0.0079, 0.079, 0.78, 6.9]}, "b": {"300 K": [0.014, 0.14, 1.4, 11], "600 K": [0.0093, 0.093, 0.92, 8.1], "900 K": [0.0069, 0.069, 0.68, 6.2]}, "c": {"300 K": [0.0068, 0.067, 0.64, 4.9], "600 K": [0.0045, 0.045, 0.44, 3.9], "900 K": [0.0035, 0.035, 0.34, 3.2]}}, "fermi_level_below_the_valence_band_top_eV": {"300 K": [-0.14, -0.08, -0.01, 0.06], "600 K": [-0.35, -0.23, -0.11, 0.03], "900 K": [-0.57, -0.39, -0.21, -0.02]}, "conductivity_mass_in_electron_masses": {"300 K": [2.2, 2.2, 2.3, 2.9], "600 K": [3.4, 3.4, 3.5, 4.0], "900 K": [4.6, 4.6, 4.7, 5.2]}, "seebeck_mass_in_electron_masses": {"300 K": [4.3, 4.4, 4.5, 4.4], "600 K": [3.9, 3.9, 3.9, 3.6], "900 K": [3.3, 3.3, 3.3, 3.1]}, "highest_power_factor_over_relaxation_time_1e10_W_per_m_K2_s": {"300 K": 16, "600 K": 20, "900 K": 21}, "doping_at_that_power_factor_per_cm3": {"300 K": 5e+20, "600 K": 8e+20, "900 K": 1e+21}, "seebeck_coefficient_at_that_power_factor_microvolt_per_K": {"300 K": 168, "600 K": 189, "900 K": 195}, "gap_of_these_bands_eV": 3.0}, "structure": {"cell": {"a": 7.876, "b": 10.931, "c": 7.608}, "sites": [["Bi", "4a", 0.0475, 0, 0], ["Bi", "8c", 0.2388, 0.2553, 0.7573], ["Ta", "4a", 0.5052, 0, 0], ["O", "4b", 0, 0.1354, 0.25], ["O", "4b", 0, 0.5527, 0.25], ["O", "4b", 0, 0.863, 0.25], ["O", "8c", 0.161, 0.3701, 0.0518], ["O", "8c", 0.2027, 0.3855, 0.4612]], "relaxed_in": "r²SCAN", "starting_structure": "a calculated one from the Alexandria database"}, "ground_state": {"method": "r²SCAN", "program": "dft", "energy_above_hull_meV_per_atom": 20, "magnetic_order": "none"}, "notes_on_the_results": {"notes": ["The bands are r²SCAN's, corrected by a fit to HSE06's own levels at 38 k-points. Near the edges the fit misses a point that is left out of it by about 4 meV, on average.", "The bands have a gap of 3.00 eV, against a gap of 2.36 eV in r²SCAN with spin–orbit coupling.", "Within 0.3 eV of their top, the valence bands have maxima at the zone-boundary point k = (0.5, 0.5, 0) (2 valleys), at a point near k = (0, 0.27, 0) (2 valleys, 0.03 eV lower) and at the zone-boundary point k = (0, 0, 0.5) (one valley, 0.07 eV lower). Here k is in the reciprocal axes of the conventional cell. Valleys with a barrier of under 15 meV between them count as one.", "The highest power factor is sought among the dopings of 10¹⁷ to 10²¹ per cm³ that give the coefficient the carriers' own sign, and leave the Fermi level within 0.5 eV of the gap. At 900 K it is still rising at one of those limits.", "The remaining notes are on the crystal's structure and ground state.", "The crystal lies 20 meV per atom above another structure of this formula, one built by analogy with a form of Gd₃TaO₇, in space group P-1.", "Without spin–orbit coupling, a wide gap in r²SCAN of an oxide of Bi is typically within about 10% of the measured edge of absorption."]}, "run_times": {"this_property": ["r²SCAN+SOC single point with band energies, 8 runs (22 atoms, 36 k-points): from 18 s (bands at 5 k-points) to 1.9 min (bands at 51 k-points) on 16 vCPUs, summing to 8.8 min.", "Gaussian-process model of a hybrid's correction to the bands, 3 runs: 2 to 3 s each on 4 vCPUs (AMD EPYC), summing to 8 s.", "HSE06+SOC single point with band energies, 5 runs (22 atoms, 3×3×3 k-mesh, bands at 6 k-points, light settings): 93 s to 3.5 min each on 32 vCPUs, summing to 12 min.", "BoltzTraP2, band interpolation and Boltzmann transport (22 atoms, 22 bands, 195 irreducible k-points): 5 s on 4 vCPUs (AMD EPYC).", "BoltzTraP2, band interpolation and search for valleys (22 atoms, 22 bands, 195 irreducible k-points): 3 s on 4 vCPUs (AMD EPYC).", "Together these used 9.0 vCPU-hours."]}}